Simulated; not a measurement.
{"property": "formation energy and charge levels of a defect in a 2D semiconductor or insulator", "host": "monolayer ZrSe₂ (1T)", "formula": "ZrSe2", "defect": "Ge on a site of Se", "symbol": "Ge_Se", "series": ["Atoms on a site of Se, in monolayer ZrSe₂, with what is put in changing", "Monolayers with Ge on the site of an anion, with the host changing"], "method": "Plane-wave PAW DFT in our DFT code, on a free-standing monolayer that repeats only in its plane, with no symmetry and no vibrations. r²SCAN+rVV10 made 101 rough relaxations in a cell of 36 sites at one k-point, from different sites, remade bonds, random moves and net spins, and from the lowest neutral shapes among 120 relaxations in a learned potential. The search had no starts from the learned potential PET-MAD. In 3,051 other cases its starts gave a neutral form over 0.1 eV (4% of a typical gap) below the other first starts' in 1.0%, and such a form of another defect in 2.4%. That test covered only neutral states. r²SCAN+rVV10 relaxed the lowest few at each charge in the main cell of 108 sites at Γ, and HSE06, which has no dispersion here, relaxed the lowest few of those, and each charge's shape at the next. r²SCAN+rVV10 also tried HSE06's lowest. rev-vdW-DF2 relaxed only r²SCAN+rVV10's lowest, or failing that HSE06's. Each of these three functionals has its own lattice, which is held. Forces were brought under 0.025 eV/Å. The charges from −2 to +2 were tried. The screened hybrid is a single point on HSE06's structure. It is r²SCAN with a share of exact exchange that follows the sheet's calculated screening, from 7% at short range to 100% at long range. Spin–orbit coupling is only in the values that name it, which are single points with any moment along the normal. Each listed charge's lowest state in the main cell was tested by our DFT code's search for lower electronic states. A charged cell is corrected to a lone defect by our own form of the dielectric-slab correction (after Komsa and others, Phys. Rev. X 4, 031044), with r²SCAN+rVV10's static polarisabilities and the far atoms' potentials.", "lab_check_and_known_error": "This kind missed its lab check for levels, sites and ionisation energies, and passed it for the type of doping. The levels were measured by tunnelling in Mo and W dichalcogenides on substrates, while these sheets are free, and are themselves uncertain by 0.1 to 0.35 eV. With spin–orbit shifts added, HSE06's one-electron levels missed 21 measured depths by 0.30 eV on average (14% of the gap, against a mark of 10%), mostly by being shallower, and ordered 87% of clearly different pairs rightly. Its charge transition levels missed 12 by 0.29 eV (15%), the screened hybrid's by 0.27 (14%), and both ordered only 55% rightly. HSE06 had the measured type of doping in 24 of 26 cases, and the site, shape or spin in 10 of 14, some of them measured on thicker crystals, and two hosts' ionisation energies missed by 3% on average. Before doubtful measurements were set aside those were 25 of 29, 10 of 15 and, for three hosts, 6%. No formation energy was checked against a measurement. In r²SCAN+rVV10, and mostly in Mo and W dichalcogenides, a cell about twice as large moved formation energies and levels by 0.02 eV on average (under 1% of the mean energy or gap), though a shallow carrier's can move by 0.2. In that functional VASP repeated 49 formation energies to 0.02 eV on average (0.7% of their mean size), and 99 levels to under 0.01 eV (0.3% of the gap). In 59 cases from across this kind, a search with three times the starts found an HSE06 state that was over 0.1 eV lower (4% of a typical gap) at 10 of 195 charges, by up to 0.85 eV, though at none in a Mo or W dichalcogenide.", "definitions": "A defect counts as named while its guests stay near their sites and no other atom leaves its own by most of a bond. Other defects of the same atoms, such as swaps, weren't searched in full. Charge transition levels are thermodynamic, between the lowest shapes and spins found at each charge, and include the weakly screened energy of charging a sheet in vacuum. Of the band gaps, only the screened hybrid's and G₀W₀'s have that energy too, so a level just beyond another method's edge (a negative depth) can be inside a free sheet's gap. The screened hybrid's depths can be a few tenths of an eV too large, as its gap is mostly wider than G₀W₀'s and lacks spin–orbit coupling. A substrate or a dielectric would narrow the gap, and make donors and acceptors shallower. A carrier spreads over the cell if its mean weight on the outer half of the atoms is over 60% of that on all. A charge that is only such a carrier isn't counted, and a method that doesn't hold a charge has no value for its levels. A defect that is positive at mid-gap acts as a donor, and one that is negative as an acceptor, while a neutral one may still be a deep trap. There two charges are given where a level lies within 0.1 eV, and a neutral defect's spread carrier counts as given up. The screening length is 2π times the in-plane polarisability. One-electron levels are Kohn–Sham eigenvalues above that method's valence band, aligned by the far atoms with no charge correction. They're among the ten bands on either side of the last filled one, less those that spread over the cell. Without spin or spin–orbit coupling each holds two electrons. HSE06's solid reservoirs have r²SCAN+rVV10's cells, which are scaled to its own minimum unless they hold layers, chains or molecules. In a limit that is rich in one of the host's elements, the monolayer sets the other's, and no further compound is considered. A method in which the monolayer is unstable against its elements has no such limits. Heights count from the bent sheet, and nearest atoms are in Å from the defect's middle, with z along the normal. Moments are Hirshfeld's. A small v is a vacancy.", "notes": ["Ge_Se(0) has a spin that may depend on the cell and its k-point, since carriers spread over the cell.", "The charge +3 wasn't tried, and may be stable too.", "In HSE06 the charge -1 is stable over less than 0.15 eV, which is within the method's error.", "In HSE06 the charge -2 is stable over less than 0.15 eV, which is within the method's error."], "host_values": {"lattice_constants_Å": {"HSE06": [3.792], "r²SCAN+rVV10": [3.793], "rev-vdW-DF2": [3.777]}, "bonds_in_HSE06_Å": {"Zr–Se": [2.69]}, "band_gap_eV": {"HSE06": 1.21, "screened hybrid": 1.82, "r²SCAN+rVV10": 0.84, "rev-vdW-DF2": 0.46, "r²SCAN+rVV10 with spin–orbit coupling": 0.69, "G₀W₀ from r²SCAN, on HSE06's structure": 1.74}, "valence_band_from_the_vacuum_eV": {"HSE06": -6.18, "screened hybrid": -6.5, "r²SCAN+rVV10": -5.99, "rev-vdW-DF2": -5.76, "r²SCAN+rVV10 with spin–orbit coupling": -5.83}, "static_screening_length_in_r²SCAN+rVV10_Å": 169.1, "carriers_trapped_by_the_perfect_sheet": {"about": "In the same cells and methods, the sheet with no defect was searched for a pair of holes or of electrons that traps itself, from joined atoms and broken bonds, and in HSE06 for a single carrier, from a few distortions. A positive depth means that they are lower trapped than in the band, and a negative one that the state is metastable. No barrier to trapping was calculated, and none of this was checked against a measurement.", "states": [{"carriers": "two holes", "structure_in_HSE06": "Of the host's atoms, these have drawn together: Se–Se from 3.79 to 2.39 Å. Of the host's atoms, these have drawn apart: Se–Zr from 2.69 to 3.69 Å (×2). The sheet bends by 0.3 Å across the cell.", "transition": "(+2/0)", "above_the_valence_band_eV": {"HSE06": -0.48, "screened hybrid": -0.25, "r²SCAN+rVV10": -0.73}}]}, "formation_energy_eV_per_formula_unit": {"HSE06": -4.71, "r²SCAN+rVV10": -4.49, "rev-vdW-DF2": -3.9}}, "formation_energy_when_neutral_eV": {"caution": "Some of these results are doubtful; see the notes after them.", "from diamond-structure Ge and solid Se (P3_121)": {"HSE06": 3.98, "r²SCAN+rVV10": 3.84, "rev-vdW-DF2": 2.93}, "on the two limits": "They are lower bounds, since a guest's own compounds with the host's elements may form first, which can raise them by several eV.", "Zr-rich, with Ge from diamond-structure Ge": {"HSE06": 1.62, "r²SCAN+rVV10": 1.6, "rev-vdW-DF2": 0.99}, "Se-rich, with Ge from diamond-structure Ge": {"HSE06": 3.98, "r²SCAN+rVV10": 3.84, "rev-vdW-DF2": 2.93}, "notes_on_the_results": {"caution": ["A carrier spreads over the cell, so this value depends on the cell's size. In r²SCAN+rVV10 it moves by +0.26 eV from Γ to the zone's boundary."]}}, "charge_with_the_Fermi_level_at_mid_gap": {"HSE06": "+2", "screened hybrid": "+2", "r²SCAN+rVV10": "+2 or +1", "rev-vdW-DF2": "+1"}, "charges_stable_within_the_gap": {"HSE06": [2, 1, 0, -1, -2], "screened hybrid": [2, 1, -1, -2]}, "charge_transition_levels": [{"transition": "(+2/+1)", "caution": "Some of these results are doubtful; see the notes after them.", "from_the_vacuum_eV": {"HSE06": -5.4, "screened hybrid": -5.43, "r²SCAN+rVV10": -5.54, "rev-vdW-DF2": -5.69, "r²SCAN+rVV10 with spin–orbit coupling": -5.54}, "above_the_valence_band_eV": {"HSE06": 0.78, "screened hybrid": 1.07, "r²SCAN+rVV10": 0.45, "rev-vdW-DF2": 0.07, "r²SCAN+rVV10 with spin–orbit coupling": 0.29}, "below_the_conduction_band_eV": {"HSE06": 0.43, "screened hybrid": 0.75, "r²SCAN+rVV10": 0.39, "rev-vdW-DF2": 0.39, "r²SCAN+rVV10 with spin–orbit coupling": 0.39}, "notes_on_the_results": {"caution": ["A carrier spreads over the cell, so this is a shallow, band-like level whose depth is mostly set by the cell's size, above all in the screened hybrid. In r²SCAN+rVV10 it moves by +0.03 eV from Γ to the zone's boundary."]}}, {"transition": "(+1/0)", "caution": "Some of these results are doubtful; see the notes after them.", "from_the_vacuum_eV": {"HSE06": -5.17, "screened hybrid": -5.19, "r²SCAN+rVV10": -5.31, "rev-vdW-DF2": -5.46, "r²SCAN+rVV10 with spin–orbit coupling": -5.3}, "above_the_valence_band_eV": {"HSE06": 1.01, "screened hybrid": 1.3, "r²SCAN+rVV10": 0.68, "rev-vdW-DF2": 0.3, "r²SCAN+rVV10 with spin–orbit coupling": 0.53}, "below_the_conduction_band_eV": {"HSE06": 0.19, "screened hybrid": 0.52, "r²SCAN+rVV10": 0.16, "rev-vdW-DF2": 0.15, "r²SCAN+rVV10 with spin–orbit coupling": 0.16}, "notes_on_the_results": {"caution": ["A carrier spreads over the cell, so this is a shallow, band-like level whose depth is mostly set by the cell's size, above all in the screened hybrid. In r²SCAN+rVV10 it moves by +0.03 eV from Γ to the zone's boundary. In the screened hybrid the charge 0 is never the lowest (negative U)."]}}, {"transition": "(0/-1)", "caution": "Some of these results are doubtful; see the notes after them.", "from_the_vacuum_eV": {"HSE06": -5.08, "screened hybrid": -5.31, "r²SCAN+rVV10": -5.08, "rev-vdW-DF2": -4.72, "r²SCAN+rVV10 with spin–orbit coupling": -5.08}, "above_the_valence_band_eV": {"HSE06": 1.1, "screened hybrid": 1.19, "r²SCAN+rVV10": 0.91, "rev-vdW-DF2": 1.04, "r²SCAN+rVV10 with spin–orbit coupling": 0.75}, "below_the_conduction_band_eV": {"HSE06": 0.11, "screened hybrid": 0.64, "r²SCAN+rVV10": -0.07, "rev-vdW-DF2": -0.58, "r²SCAN+rVV10 with spin–orbit coupling": -0.06}, "notes_on_the_results": {"caution": ["A carrier spreads over the cell at one of the two charges, so this value depends on the cell's size. In r²SCAN+rVV10 it moves by -0.26 eV from Γ to the zone's boundary. In the screened hybrid the charge 0 is never the lowest (negative U)."]}}, {"transition": "(-1/-2)", "from_the_vacuum_eV": {"HSE06": -5.05, "screened hybrid": -5.09, "r²SCAN+rVV10": -5.08, "rev-vdW-DF2": -5.1, "r²SCAN+rVV10 with spin–orbit coupling": -5.07}, "above_the_valence_band_eV": {"HSE06": 1.13, "screened hybrid": 1.41, "r²SCAN+rVV10": 0.91, "rev-vdW-DF2": 0.66, "r²SCAN+rVV10 with spin–orbit coupling": 0.76}, "below_the_conduction_band_eV": {"HSE06": 0.08, "screened hybrid": 0.42, "r²SCAN+rVV10": -0.07, "rev-vdW-DF2": -0.21, "r²SCAN+rVV10 with spin–orbit coupling": -0.07}}, {"transition": "(+1/-1)", "caution": "Some of these results are doubtful; see the notes after them.", "from_the_vacuum_eV": {"HSE06": -5.12, "screened hybrid": -5.25, "r²SCAN+rVV10": -5.19, "rev-vdW-DF2": -5.09, "r²SCAN+rVV10 with spin–orbit coupling": -5.19}, "above_the_valence_band_eV": {"HSE06": 1.05, "screened hybrid": 1.25, "r²SCAN+rVV10": 0.8, "rev-vdW-DF2": 0.67, "r²SCAN+rVV10 with spin–orbit coupling": 0.64}, "below_the_conduction_band_eV": {"HSE06": 0.15, "screened hybrid": 0.58, "r²SCAN+rVV10": 0.05, "rev-vdW-DF2": -0.21, "r²SCAN+rVV10 with spin–orbit coupling": 0.05}, "notes_on_the_results": {"caution": ["A carrier spreads over the cell at one of the two charges, so this value depends on the cell's size. In r²SCAN+rVV10 it moves by -0.11 eV from Γ to the zone's boundary."]}}], "agreement_of_the_methods": "HSE06, r²SCAN+rVV10 and rev-vdW-DF2 agree on the sign of the formation energy from the elements, and span 1.05 eV, or 26% of the largest. HSE06, screened hybrid, r²SCAN+rVV10 and rev-vdW-DF2 disagree on its charge at mid-gap, though a level lies close to there. From the vacuum, the 4 functionals' (+2/+1) levels span 0.29 eV, or 24% of HSE06's gap. From the vacuum, the 4 functionals' (+1/0) levels span 0.29 eV, or 24% of HSE06's gap. From the vacuum, the 4 functionals' (0/-1) levels span 0.59 eV, or 49% of HSE06's gap. From the vacuum, the 4 functionals' (-1/-2) levels span 0.05 eV, or 4% of HSE06's gap. From the vacuum, the 4 functionals' (+1/-1) levels span 0.16 eV, or 13% of HSE06's gap.", "states": [{"charge": 2, "method": "HSE06", "net_spin_μB": 0, "structure": "One Ge lies 0.65 Å beyond the sheet's outer plane of atoms, bridging two atoms, with 2 Se at 2.57 Å and 2 Zr at 3.20 Å. A site of Se is empty, and around it Zr–Zr is 3.95 and 4.16 (×2) Å, against 3.79 Å in the perfect sheet. The sheet bends by 0.4 Å across the cell.", "Bader_charges_e": ["Ge +0.23"], "one_electron_levels_in_the_gap_eV": {"HSE06": ["0.21: filled, 37% on Ge, 32% on Se, 31% on Zr"], "r²SCAN+rVV10 with spin–orbit coupling": ["0.04 (×2): filled"]}, "charge_correction_eV": 1.66, "nearest_atoms": ["Ge 0.63 -0.36 1.90", "Se 1.22 -2.78 1.27", "Se 3.02 0.34 1.28", "Zr 1.38 1.48 -0.60", "Zr -0.59 -1.93 -0.60", "Zr -2.78 1.60 -0.47", "Se 1.21 3.42 1.25", "Se -2.35 -2.76 1.25", "Se -4.29 0.40 1.32", "Se -2.49 3.51 1.32", "Zr 3.21 -1.85 -0.38", "Se 1.37 -0.79 -2.02", "Se -0.68 2.53 -1.84", "Se -2.53 -0.67 -1.84"], "next_states_found": [{"higher_by_eV": {"HSE06": 0.01}, "net_spin_μB": 0, "structure": "One Ge lies 0.63 Å beyond the sheet's outer plane of atoms, with 2 Se at 2.56 Å and 1 Zr at 2.88 Å. A site of Se is empty, and around it Zr–Zr is 4.14 (×2) and 4.22 Å, against 3.79 Å in the perfect sheet. The sheet bends by 0.4 Å across the cell."}]}, {"charge": 1, "method": "HSE06", "net_spin_μB": 1, "structure": "One Ge lies 0.64 Å beyond the sheet's outer plane of atoms, bridging two atoms, with 2 Se at 2.57 Å and 2 Zr at 3.17 Å. A site of Se is empty, and around it Zr–Zr is 3.93 and 4.16 (×2) Å, against 3.79 Å in the perfect sheet. The sheet bends by 0.3 Å across the cell.", "Bader_charges_e": ["Ge +0.20"], "electrons_spread_over_the_cell": 1, "one_electron_levels_in_the_gap_eV": {"HSE06": ["0.17: up, filled, 37% on Ge, 33% on Se, 30% on Zr", "0.17: down, filled, 38% on Ge, 32% on Se, 30% on Zr"], "r²SCAN+rVV10 with spin–orbit coupling": ["0.01 (×2): filled"]}, "charge_correction_eV": 0.44, "nearest_atoms": ["Ge 0.00 0.72 1.92", "Se 1.80 2.46 1.32", "Se -1.80 2.45 1.32", "Zr 1.96 0.46 -0.55", "Zr -1.97 0.46 -0.56", "Zr 0.00 -3.21 -0.44", "Se -3.57 -0.66 1.27", "Se 3.57 -0.66 1.28", "Se 1.80 -3.92 1.34", "Se -1.80 -3.92 1.34", "Zr 0.00 3.71 -0.34", "Se 0.00 1.57 -1.98", "Se 1.85 -1.84 -1.81", "Se -1.85 -1.84 -1.82"], "next_states_found": [{"higher_by_eV": {"HSE06": 0.32}, "net_spin_μB": 1, "structure": "One Ge lies 0.53 Å inwards and 0.56 Å sideways from a site of Se, with 1 Se at 2.60 Å and 3 Zr at 2.68 (×2) and 3.08 Å."}, {"higher_by_eV": {"HSE06": 0.44}, "net_spin_μB": 3, "structure": "One Ge lies 0.12 Å outwards from a site of Se, with 3 Zr at 2.96 Å. The sheet bends by 0.2 Å across the cell."}]}, {"charge": 0, "method": "HSE06", "net_spin_μB": 2, "structure": "One Ge lies 0.63 Å beyond the sheet's outer plane of atoms, bridging two atoms, with 2 Se at 2.56 Å and 2 Zr at 3.16 Å. A site of Se is empty, and around it Zr–Zr is 3.93 and 4.17 (×2) Å, against 3.79 Å in the perfect sheet. The sheet bends by 0.3 Å across the cell.", "largest_moments_μB": ["Zr 0.07", "Zr 0.07", "Zr 0.06", "Zr 0.06", "Zr 0.06", "Zr 0.06", "Zr 0.06"], "Bader_charges_e": ["Ge +0.17"], "electrons_spread_over_the_cell": 2, "one_electron_levels_in_the_gap_eV": {"HSE06": ["0.13: up, filled, 37% on Ge, 34% on Se, 30% on Zr", "0.13: down, filled, 38% on Ge, 33% on Se, 29% on Zr"], "r²SCAN+rVV10 with spin–orbit coupling": []}, "nearest_atoms": ["Ge -0.63 -0.37 1.94", "Se -1.22 -2.79 1.35", "Se -3.03 0.34 1.36", "Zr -1.38 1.47 -0.52", "Zr 0.58 -1.93 -0.52", "Zr 2.79 1.61 -0.42", "Se -1.21 3.43 1.30", "Se 2.37 -2.76 1.30", "Se 4.31 0.41 1.36", "Se 2.51 3.53 1.36", "Zr -3.21 -1.85 -0.29", "Se -1.36 -0.78 -1.95", "Se 0.67 2.52 -1.79", "Se 2.52 -0.67 -1.79"], "next_states_found": [{"higher_by_eV": {"HSE06": 0.2}, "net_spin_μB": 2, "structure": "One Ge lies 0.20 Å outwards and 0.07 Å sideways from a site of Se, with 3 Zr at 2.81 (×2) and 2.95 Å. The sheet bends by 0.1 Å across the cell."}, {"higher_by_eV": {"HSE06": 0.33}, "net_spin_μB": 0, "structure": "One Ge lies 0.17 Å outwards and 0.12 Å sideways from a site of Se, with 3 Zr at 2.79 (×2) and 2.92 Å. The sheet bends by 0.2 Å across the cell."}]}, {"charge": -1, "method": "HSE06", "net_spin_μB": 1, "structure": "One Ge lies 0.09 Å outwards from a site of Se, with 3 Zr at 2.59 and 2.75 (×2) Å.", "largest_moments_μB": ["Ge 0.47", "Zr 0.19"], "Bader_charges_e": ["Ge -0.82"], "one_electron_levels_in_the_gap_eV": {"HSE06": ["0.07: up, filled, 38% on Se, 37% on Ge, 25% on Zr", "0.21: up, filled, 61% on Se, 20% on Zr, 19% on Ge", "0.26: up, filled, 54% on Se, 24% on Zr, 22% on Ge", "0.29: down, filled, 37% on Se, 32% on Ge, 31% on Zr", "0.37: down, filled, 45% on Se, 29% on Zr, 26% on Ge", "1.12: down, empty, 47% on Zr, 30% on Se, 23% on Ge"], "r²SCAN+rVV10 with spin–orbit coupling": ["0.10: filled", "0.17: filled", "0.20: filled", "0.57: empty"]}, "charge_correction_eV": 0.41, "nearest_atoms": ["Ge 0.00 0.00 1.62", "Zr 0.00 -2.09 0.10", "Zr -1.87 1.03 -0.10", "Zr 1.87 1.03 -0.11", "Se -1.87 3.20 1.52", "Se 1.88 3.20 1.51", "Se -1.94 -3.31 1.61", "Se 1.94 -3.31 1.60", "Se -3.81 -0.01 1.52", "Se 3.81 -0.01 1.51", "Se -1.90 -1.19 -1.58", "Se 1.90 -1.19 -1.58", "Se 0.00 2.20 -1.67"]}, {"charge": -2, "method": "HSE06", "net_spin_μB": 0, "structure": "One Ge lies 0.07 Å outwards from a site of Se, with 3 Zr at 2.60 Å.", "Bader_charges_e": ["Ge -1.06"], "one_electron_levels_in_the_gap_eV": {"HSE06": ["0.26: filled, 37% on Zr, 33% on Ge, 30% on Se", "0.35 (×2): filled, 40% on Se, 32% on Zr, 29% on Ge"], "r²SCAN+rVV10 with spin–orbit coupling": ["0.05 (×2): filled", "0.14 (×2): filled", "0.24 (×2): filled"]}, "charge_correction_eV": 1.65, "nearest_atoms": ["Ge 0.00 0.00 1.70", "Zr 0.00 -2.07 0.14", "Zr -1.80 1.04 0.14", "Zr 1.80 1.04 0.14", "Se 0.00 2.22 -1.50", "Se -1.92 -1.11 -1.50", "Se 1.92 -1.11 -1.51", "Se 3.84 -0.01 1.63", "Se 1.93 -3.32 1.63", "Se -3.85 -0.01 1.63", "Se 1.91 3.34 1.63", "Se -1.93 -3.32 1.63", "Se -1.91 3.34 1.63"]}], "lowest_neutral_shapes_of_the_search": [{"method": "r²SCAN+rVV10, roughly, in the small cell", "above_the_lowest_eV": 0.0, "net_spin_μB": 2, "structure": "One Ge lies 0.08 Å sideways from a site of Se, with 3 Zr at 2.80 (×2) and 2.82 Å."}, {"method": "r²SCAN+rVV10, roughly, in the small cell", "above_the_lowest_eV": 0.17, "net_spin_μB": 0, "structure": "One Ge lies 0.35 Å outwards and 1.16 Å sideways from a site of Se, with 1 Se at 2.52 Å and 2 Zr at 2.82 and 2.85 Å. From it, that site's other neighbours are 1 Zr at 4.11 Å."}, {"method": "r²SCAN+rVV10, roughly, in the small cell", "above_the_lowest_eV": 0.19, "net_spin_μB": 0, "structure": "One Ge lies 0.09 Å outwards and 0.38 Å sideways from a site of Se, with 1 Se at 2.50 Å and 3 Zr at 2.73, 2.79 and 2.89 Å. Of the host's atoms, these have drawn apart: Se–Zr from 2.69 to 3.72 Å. The sheet bends by 0.1 Å across the cell."}, {"method": "r²SCAN+rVV10, roughly, in the small cell", "above_the_lowest_eV": 0.19, "net_spin_μB": 0, "structure": "One Ge lies 0.39 Å inwards and 0.41 Å sideways from a site of Se, with 3 Zr at 2.64 (×2) and 2.86 Å and 1 Se at 2.74 Å."}], "run_times": ["r²SCAN+rVV10 single point in our DFT code (36 atoms): 15 s on 4 vCPUs (AMD EPYC).", "r²SCAN+rVV10 rough relaxations of the search, up to eight in turn, in our DFT code, 20 runs (36 atoms): 31 to 835 s each on 4 vCPUs (AMD EPYC 9755).", "relaxations with a learned potential, and not DFT (36 atoms): 8 s on one shared H100.", "r²SCAN+rVV10 single point in our DFT code, 7 runs (108 atoms): 42 to 226 s each on 16 vCPUs (AMD EPYC, AMD EPYC 9755, Intel Xeon 6975P-C).", "r²SCAN+rVV10 relaxation in our DFT code, 19 runs (108 atoms): 195 to 1,759 s each on 16 vCPUs (AMD EPYC 9755, Intel Xeon 6975P-C).", "HSE06 single point in our DFT code (108 atoms): 16 s on one H200.", "HSE06 relaxation in our DFT code, 16 runs (108 atoms): 16 to 40 s each on one H100.", "HSE06 search for a lower electronic state in our DFT code, 6 runs (108 atoms): 49 to 62 s each on one H100.", "r²SCAN+rVV10 search for a lower electronic state in our DFT code, 7 runs (108 atoms): 488 to 1,206 s each on 16 vCPUs (AMD EPYC 9755, Intel Xeon 6975P-C).", "screened hybrid single point in our DFT code (108 atoms): 32 s on one H200.", "screened hybrid single point with a search for a lower electronic state in our DFT code, 5 runs (108 atoms): 53 to 161 s each on one H100.", "rev-vdW-DF2 single point in our DFT code (108 atoms): 57 s on 16 vCPUs (AMD EPYC).", "rev-vdW-DF2 relaxation with a search for a lower electronic state in our DFT code, 5 runs (108 atoms): 134 to 484 s each on 16 vCPUs (AMD EPYC 9755).", "r²SCAN+rVV10 spin–orbit single point in our DFT code (108 atoms): 15 s on one H200.", "r²SCAN+rVV10 spin–orbit single point with a search for a lower electronic state in our DFT code, 5 runs (108 atoms): 24 to 50 s each on one H100."]}